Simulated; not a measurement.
{"formula": "CaIn", "space_group": "I4/mmm", "property": "Raman spectrum", "method": {"name": "harmonic modes at Γ, from force constants by perturbation theory in r²SCAN", "program": "The DFT code, with our own scripts for the modes and their symmetries", "known_error": "In our tests on 8 metals, half of 23 measured Raman lines were met within 2.1%, but three were 13 to 15% off."}, "notes": ["The lines' areas aren't calculated.", "The k-points can move a metal's low modes far: in our tests a denser mesh raised one by half in one metal, and made a large imaginary one real in another."], "caution": "Some of these results are doubtful; see the notes after them.", "structure": {"cell": {"a": 7.361, "c": 8.34}, "sites": [["Ca", "4d", 0, 0.5, 0.25], ["Ca", "4e", 0, 0, 0.2078], ["In", "8h", 0.2822, 0.2822, 0]], "relaxed_in": "r²SCAN", "starting_structure": "a calculated one from the Materials Project"}, "values": {"lines_allowed_by_symmetry": 8, "strongest_line_cm-1": null, "strongest_line_percent_of_area": null, "strongest_line_efficiency_1e-9_per_cm_per_sr": null, "total_efficiency_1e-9_per_cm_per_sr": null, "lines": [{"frequency_cm-1": 40, "symmetry": "B1g", "kinetic_energy_and_motion": "In 75%, Ca 25%"}, {"frequency_cm-1": 67, "symmetry": "Eg", "kinetic_energy_and_motion": "In 90%"}, {"frequency_cm-1": 71, "symmetry": "A1g", "kinetic_energy_and_motion": "In 88%"}, {"frequency_cm-1": 76, "symmetry": "B2g", "kinetic_energy_and_motion": "In 100%"}, {"frequency_cm-1": 109, "symmetry": "Eg", "kinetic_energy_and_motion": "Ca 100%"}, {"frequency_cm-1": 175, "symmetry": "B1g", "kinetic_energy_and_motion": "Ca 75%, In 25%"}, {"frequency_cm-1": 189, "symmetry": "Eg", "kinetic_energy_and_motion": "Ca 90%"}, {"frequency_cm-1": 200, "symmetry": "A1g", "kinetic_energy_and_motion": "Ca 88%"}], "optical_modes_by_where_symmetry_allows_them": {"Raman": "2A1g + 2B1g + B2g + 3Eg", "infrared": "2A2u + 3Eu", "neither Raman nor infrared": "A2g + B1u"}}, "ground_state": {"method": "r²SCAN", "program": "dft", "energy_above_hull_meV_per_atom": 0, "magnetic_order": "none"}, "notes_on_the_results": {"notes": ["In r²SCAN the crystal has no gap, so any laser would be in resonance.", "A separate calculation of its harmonic spectrum, by frozen waves, found no imaginary mode at its own wavevectors."]}, "run_times": {"this_property": ["r²SCAN DFPT Γ-point phonons with their ground state (8 atoms, 384 k-points): 4.3 min on 16 vCPUs (AMD EPYC)."]}}